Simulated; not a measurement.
{"formula": "BaSr7MnTi7O24", "space_group": "R3m", "property": "magnetic ground state among collinear orders", "method": {"name": "r²SCAN+U (U = 1.7 eV on Mn and 1.4 eV on Ti)", "program": "dft", "known_error": "On oxides and halides with a U in our tests, it told rightly whether a magnet has a net moment or is an antiferromagnet in 158 of 184, missed measured ordered moments by 0.3 μB on average, and gave an order to 10 of 11 that really have none. Its competing phases and elements may have used any of our builds. Put on one zero, their energies agreed within 0.13 meV per atom in nine of ten, but about one magnetic run in fifty ended in another state."}, "notes": ["The moments are spins alone, and a site's is that within a sphere whose radius is about 0.4 of its atom's shortest bond.", "In our tests on oxides, the gap in r²SCAN with a U missed measured ones by 0.5 eV on average, and was about as often too wide as too narrow."], "caution": "Some of these results are doubtful; see the notes after them.", "values": {"magnetic_order": "antiferromagnetic", "kind_of_order_is_decided_in_this_method": true, "net_moment_μB_per_formula_unit": 0.0, "site_moments_μB": {"Mn": [2.59, -2.59]}, "list_of_orders": [{"order": "the ground state's order (spins opposed in all of the Mn–Mn pairs at 7.82 Å)", "energy_meV_per_magnetic_atom": -4.2}, {"order": "spins opposed in 2/3 of the Mn–Mn pairs at 7.82 Å", "energy_meV_per_magnetic_atom": -3.4}, {"order": "spins opposed in 1/3 of the Mn–Mn pairs at 7.82 Å", "energy_meV_per_magnetic_atom": -2.0}, {"order": "parallel spins", "energy_meV_per_magnetic_atom": 0}]}, "structure": {"cell": {"a": 11.054, "c": 13.536}, "sites": [["Ba", "3a", 0, 0, -0.0001], ["Sr", "3a", 0, 0, 0.4972], ["Sr", "9b", 0.1657, 0.8343, 0.3312], ["Sr", "9b", 0.168, 0.832, 0.8323], ["Mn", "3a", 0, 0, 0.2493], ["Ti", "3a", 0, 0, 0.7475], ["Ti", "9b", 0.1659, 0.8341, 0.5815], ["Ti", "9b", 0.168, 0.832, 0.0818], ["O", "9b", 0.0831, 0.9169, 0.6643], ["O", "9b", 0.083, 0.917, 0.1693], ["O", "9b", 0.2488, 0.7512, 0.4966], ["O", "9b", 0.2517, 0.7483, 0.9982], ["O", "18c", 0.0004, 0.2534, 0.9988], ["O", "18c", 0.0847, 0.4176, 0.1651]], "relaxed_in": "r²SCAN+U (U = 1.7 eV on Mn and 1.4 eV on Ti)", "starting_structure": "a calculated one from the Materials Project"}, "ground_state": {"method": "r²SCAN+U", "program": "dft", "energy_above_hull_meV_per_atom": 9}, "notes_on_the_results": {"notes": ["By their coarse meshes of k-points, the list's energies can be several meV off.", "Spins are opposed in all of the Mn–Mn pairs at 7.82 Å and in none at 11.05 Å. The spins form alternating (001) layers, 4.5 Å apart. With its spins parallel, the net moment is 3.00 μB per formula unit, which counts the spin outside the spheres too.", "This is the lowest state found from five collinear starts. The list's distances and energies, per Mn, are from rougher runs with fewer k-points, on the structure relaxed from parallel spins. With the full k-points, and relaxed only where that promised a gain, this state lies 3.7 meV per Mn below parallel spins. Relaxing this order promised next to no gain, so its structure is the one to which the parallel start relaxed. The list leaves out the state without moments, which lies at +3265."]}}